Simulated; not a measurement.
{"formula": "Ca2FeAuN", "space_group": "P4/mmm", "property": "orbital make-up of the electronic states", "method": {"name": "r²SCAN, with Löwdin's projections of the states", "program": "our DFT code", "known_error": "In our tests on 61 crystals, our DFT code and VASP agreed within 0.05 eV on a centre and 1 point on a share nine times in ten, but another choice of orbitals often changes a share by 10 to 60% of itself, and typically moves a centre by 0.1 eV, or by 0.3 for an early metal's d and 0.7 for a metal's p."}, "notes": ["Our DFT code projects the states on free atoms' orbitals, made orthogonal by Löwdin's method, and our own script averages over energy, so counts and shares are approximate.", "A shell's centre is the mean energy of the middle 80% of its filled states, over all its element's atoms, and its marks are the means around their 10% and 90% points. Its count includes its share of the bonds, so a formally empty shell has one too.", "What a shell has below the lowest energy that is counted, as in the 2s bands of N, O and F, is left out, so its count can be short.", "Energies are from the Fermi level, and states are counted down to −12 eV. A shell may have gaps between its marks, so its centre is a mean and needn't be a level. Weight in a distant band can pull a mark far out, and the centre too.", "Densities of states are of both spins, and are converged to about 5%, except beside narrow peaks and in dips. Those at the Fermi level are averaged over about 0.1 eV, so beside a steep edge they take in its tail.", "The rest of the states lies in shells that aren't named, such as most elements' outer s, or in no orbital, as between the atoms. Most metals' empty p shells aren't projected on, so their neighbours' counts and shares take in part of that weight.", "The empty d shell of Ca is projected on for the shares, and not for the counts.", "The d shell of Ca is wide enough to take in part of the neighbours' states, so its weight at the Fermi level can be too high.", "These states are calculated without spin–orbit coupling, which would split Au 5d.", "The remaining notes are on the crystal's structure and ground state.", "r²SCAN can give a metal moments that are too large, or that the real one lacks, and can choose the wrong order.", "r²SCAN puts the magnetic metals Cr, Fe and Co too low in energy beside many of their compounds, so this crystal's energy above the hull may be too high."], "values": {"filled_shells": {"Fe 3d": {"electrons_per_atom": 6.6, "centre_eV": -2.71, "lower_mark_eV": -5.2, "upper_mark_eV": -1.0}, "Au 5d": {"electrons_per_atom": 9.8, "centre_eV": -4.79, "lower_mark_eV": -5.1, "upper_mark_eV": -4.4}, "N 2p": {"electrons_per_atom": 4.6, "centre_eV": -4.05, "lower_mark_eV": -6.0, "upper_mark_eV": -1.9}}, "states_at_the_fermi_level_per_eV_per_atom": 0.78, "mean_states_per_eV_per_atom_in_ranges_from_the_fermi_level": {"−1.5 to 0 eV": 0.35, "−0.3 to 0 eV": 0.5, "0 to 0.3 eV": 0.58, "0 to 1.5 eV": 0.48}, "shares_at_the_fermi_level_percent": {"Ca 3d": 43, "Fe 3d": 22, "N 2p": 3, "Au 5d": 1, "the rest": 31}, "states_at_the_fermi_level_per_eV_per_atom_of_its_element": {"Ca 3d": 0.83, "Fe 3d": 0.87, "Au 5d": 0.038, "N 2p": 0.12}}, "structure": {"cell": {"a": 5.023, "c": 3.654}, "sites": [["Ca", "2e", 0, 0.5, 0.5], ["Fe", "1a", 0, 0, 0], ["Au", "1c", 0.5, 0.5, 0], ["N", "1b", 0, 0, 0.5]], "relaxed_in": "r²SCAN", "starting_structure": "a calculated one from the Alexandria database"}, "ground_state": {"method": "r²SCAN", "program": "our DFT code", "energy_above_hull_meV_per_atom": 52, "magnetic_order": "antiferromagnetic"}, "notes_on_the_results": {"notes": ["Within 1.5 eV of the Fermi level the density of states, per eV and atom and averaged over about 0.1 eV, is highest (1.04) at −1.00 eV. It stays above half of that from −1.08 to −0.88 eV. Within 1.5 eV of the Fermi level it is lowest (0.11) at −0.60 eV."]}, "run_times": {"this_property": ["Our DFT code, r²SCAN single point with density of states, 2 runs (10 atoms, 7×7×7 k-mesh, 13×13×13 k-mesh for the density of states, spin-polarised): 16 to 33 s each on 16 vCPUs.", "Of these, the runs added for the analysis of the shells (methods run: r²SCAN) used 4.3 vCPU-minutes.", "Of these, the runs added for the analysis of the Fermi level (methods run: r²SCAN) used 8.8 vCPU-minutes.", "A calculation may also rest on runs that weren't added for it."]}}